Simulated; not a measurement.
{"formula": "Y4IrAg3", "space_group": "P4/mmm", "property": "orbital make-up of the electronic states", "method": {"name": "r²SCAN, with Löwdin's projections of the states", "program": "our DFT code", "known_error": "In our tests on 61 crystals, our DFT code and VASP agreed within 0.05 eV on a centre and 1 point on a share nine times in ten, but another choice of orbitals often changes a share by 10 to 60% of itself, and typically moves a centre by 0.1 eV, or by 0.3 for an early metal's d and 0.7 for a metal's p."}, "notes": ["Our DFT code projects the states on free atoms' orbitals, made orthogonal by Löwdin's method, and our own script averages over energy, so counts and shares are approximate.", "A shell's centre is the mean energy of the middle 80% of its filled states, over all its element's atoms, and its marks are the means around their 10% and 90% points. Its count includes its share of the bonds, so a formally empty shell has one too.", "Energies are from the Fermi level, and states are counted down to −12 eV, or −17 for Y 4d. A shell may have gaps between its marks, so its centre is a mean and needn't be a level. Weight in a distant band can pull a mark far out, and the centre too.", "Densities of states are of both spins, and are converged to about 5%, except beside narrow peaks and in dips. Those at the Fermi level are averaged over about 0.1 eV, so beside a steep edge they take in its tail.", "The rest of the states lies in shells that aren't named, such as most elements' outer s, or in no orbital, as between the atoms. Most metals' empty p shells aren't projected on, so their neighbours' counts and shares take in part of that weight.", "The d shell of Y is wide enough to take in part of the neighbours' states, so its weight in the filled states and at the Fermi level can be too high.", "These states are calculated without spin–orbit coupling, which would split Ir 5d."], "values": {"filled_shells": {"Y 4d": {"electrons_per_atom": 2.1, "centre_eV": -2.15, "lower_mark_eV": -5.1, "upper_mark_eV": -0.3}, "Ir 5d": {"electrons_per_atom": 8.1, "centre_eV": -2.49, "lower_mark_eV": -3.5, "upper_mark_eV": -1.3}, "Ag 4d": {"electrons_per_atom": 9.7, "centre_eV": -5.28, "lower_mark_eV": -5.6, "upper_mark_eV": -4.7}}, "states_at_the_fermi_level_per_eV_per_atom": 0.67, "mean_states_per_eV_per_atom_in_ranges_from_the_fermi_level": {"−1.5 to 0 eV": 0.51, "−0.3 to 0 eV": 0.73, "0 to 0.3 eV": 0.64, "0 to 1.5 eV": 0.74}, "shares_at_the_fermi_level_percent": {"Y 4d": 57, "Ir 5d": 11, "Ag 4d": 4, "the rest": 28}, "states_at_the_fermi_level_per_eV_per_atom_of_its_element": {"Y 4d": 0.77, "Ir 5d": 0.59, "Ag 4d": 0.067}}, "structure": {"cell": {"a": 3.539, "c": 14.541}, "sites": [["Y", "2g", 0, 0, 0.1122], ["Y", "2g", 0, 0, 0.3716], ["Ir", "1c", 0.5, 0.5, 0], ["Ag", "1d", 0.5, 0.5, 0.5], ["Ag", "2h", 0.5, 0.5, 0.2449]], "relaxed_in": "r²SCAN", "starting_structure": "a calculated one from the Alexandria database"}, "ground_state": {"method": "r²SCAN", "program": "our DFT code", "energy_above_hull_meV_per_atom": 27, "magnetic_order": "none"}, "notes_on_the_results": {"notes": ["Within 1.5 eV of the Fermi level the density of states, per eV and atom and averaged over about 0.1 eV, is highest (1.11) at +0.60 eV. It stays above half of that from −0.62 to +1.08 eV. Within 1.5 eV of the Fermi level it is lowest (0.27) at −1.25 eV.", "The remaining notes are on the crystal's structure and ground state.", "The crystal lies 27 meV per atom above another structure of this formula, one built by analogy with a form of Y₄Ag₃In, in space group R-3m."]}, "run_times": {"this_property": ["Our DFT code, r²SCAN single point with density of states (8 atoms, 300 k-points, 1,805-point k-mesh for the density of states): 14 s on 16 vCPUs (AMD EPYC)."]}}